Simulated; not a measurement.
{"formula": "InGe6Te8", "space_group": "R-3", "property": "Bader charges", "method": {"name": "r²SCAN+rVV10, with Bader's analysis of the density", "program": "our DFT code", "known_error": "In our tests on over 100 crystals, our DFT code's and VASP's mean charges of an element differed by 0.01 e in the median, and by about 0.3 e at most, in perchlorates, where our DFT code's match a calculation with all the electrons."}, "notes": ["Sites are numbered by element in the order of the structure's list, and are given only where an element's atoms differ by 0.05 e or more.", "A Bader charge is not an oxidation state: in a salt it's usually smaller, and in an alloy it also counts how the atoms share the space.", "Our own script averages the atoms' charges, and gives any maximum of the density on a bond between two like atoms of a non-metal or metalloid to those atoms.", "Electrons between the atoms, as in an electride, count as an atom's unless the density has a maximum there.", "The values leave out spin–orbit coupling."], "values": {"mean_charges_e": {"In": 0.9, "Ge": 0.34, "Te": -0.37}, "charges_of_unlike_sites_e": {"Te1": -0.28, "Te2": -0.4}, "mean_basin_volumes_Å3": {"In": 19.3, "Ge": 22.5, "Te": 37.3}}, "structure": {"cell": {"a": 9.745, "c": 16.665}, "sites": [["In", "3a", 0, 0, 0], ["Ge", "18f", 0.011, 0.2466, 0.355], ["Te", "6c", 0, 0, 0.2716], ["Te", "18f", 0.0491, 0.7741, 0.0998]], "relaxed_in": "r²SCAN+rVV10", "starting_structure": "a calculated one from the Alexandria database"}, "ground_state": {"method": "r²SCAN+rVV10", "program": "our DFT code", "energy_above_hull_meV_per_atom": 107, "magnetic_order": "none"}, "notes_on_the_results": {"notes": ["The remaining notes are on the crystal's structure and ground state.", "The ground state's Fermi level lies about 0.2 eV below a gap of about 0.5 eV, with 1 hole between them for every 15 atoms."]}, "run_times": {"this_property": ["Our DFT code, r²SCAN+rVV10 single point with Bader charges (15 atoms, 200 k-points): 21 s on 16 vCPUs (AMD EPYC)."]}}